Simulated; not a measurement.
{"formula": "KYGeSe4", "space_group": "P2_1", "property": "electric field gradients and quadrupole couplings", "method": {"name": "r²SCAN+rVV10", "program": "dft", "known_error": "In our tests on 74 crystals, 83 quadrupole couplings of various elements lay typically 10% from the measured ones, and within 25% four times in five, though small ones can be far off."}, "notes": ["The gradients are for atoms at rest. Vzz is the tensor's principal value of largest size. A coupling is the size of eQVzz/h, for the isotope's tabulated quadrupole moment Q (Stone, IAEA, INDC(NDS)-0833, 2021). A site's number counts its element's sites in the structure's order.", "The remaining notes are on the crystal's structure and ground state.", "The gap in r²SCAN+rVV10 is typically 20 to 30% too narrow, by our tests."], "caution": "Some of these results are doubtful; see the notes after them.", "values": {"sites": {"K": {"Vzz_1e21_V_per_m2": 0.83, "asymmetry": 0.24, "Vzz_axis": "at 55° to its shortest bond (to Se)", "isotope": "39K", "quadrupole_coupling_size_MHz": 1.21, "highest_NQR_line_MHz": 0.611}, "Y": {"Vzz_1e21_V_per_m2": -3.43, "asymmetry": 0.65}, "Ge": {"Vzz_1e21_V_per_m2": -2.01, "asymmetry": 0.96, "isotope": "73Ge", "quadrupole_coupling_size_MHz": 9.54, "highest_NQR_line_MHz": 1.46}, "Se1": {"Vzz_1e21_V_per_m2": 29.3, "asymmetry": 0.28}, "Se2": {"Vzz_1e21_V_per_m2": 34.3, "asymmetry": 0.22}, "Se3": {"Vzz_1e21_V_per_m2": 28.4, "asymmetry": 0.13}, "Se4": {"Vzz_1e21_V_per_m2": 30.8, "asymmetry": 0.07}}}, "structure": {"cell": {"a": 6.722, "b": 6.97, "c": 8.812, "beta": 107.97}, "sites": [["K", "2a", 0.2528, 0, 0.4404], ["Y", "2a", 0.2679, 0.9933, 0.947], ["Ge", "2a", 0.2799, 0.5285, 0.177], ["Se", "2a", 0.0623, 0.5968, 0.9179], ["Se", "2a", 0.077, 0.5323, 0.3475], ["Se", "2a", 0.4631, 0.2707, 0.7745], ["Se", "2a", 0.492, 0.2534, 0.2092]], "relaxed_in": "r²SCAN+rVV10", "starting_structure": "a calculated one from the Open Quantum Materials Database"}, "ground_state": {"method": "r²SCAN+rVV10", "program": "dft", "energy_above_hull_meV_per_atom": 0, "magnetic_order": "none"}, "notes_on_the_results": {"notes": ["Where the asymmetry is near 1, Vzz's sign and axis say little."]}, "run_times": {"this_property": ["r²SCAN+rVV10 single point with electric field gradients (14 atoms, 96 k-points): 30 s on 16 vCPUs (AMD EPYC)."]}}